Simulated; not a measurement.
{"formula": "AlAs3S5Cl4", "space_group": "P2_1/m", "property": "Bader charges", "method": {"name": "r²SCAN+rVV10, with Bader's analysis of the density", "program": "our DFT code", "known_error": "In our tests on over 100 crystals, our DFT code's and VASP's mean charges of an element differed by 0.01 e in the median, and by about 0.3 e at most, in perchlorates, where our DFT code's match a calculation with all the electrons."}, "notes": ["Sites are numbered by element in the order of the structure's list, and are given only where an element's atoms differ by 0.05 e or more.", "A Bader charge is not an oxidation state: in a salt it's usually smaller, and in an alloy it also counts how the atoms share the space.", "Our own script averages the atoms' charges, and gives any maximum of the density on a bond between two like atoms of a non-metal or metalloid to those atoms.", "The remaining notes are on the crystal's structure and ground state.", "In a crystal of molecules, the gap in r²SCAN+rVV10 was typically 35 to 45% narrower than by G₀W₀ in our tests."], "values": {"mean_charges_e": {"Al": 2.46, "As": 0.93, "S": -0.4, "Cl": -0.81}, "charges_of_unlike_sites_e": {"S1": -0.57, "S2": -0.18, "S3": -0.14, "S4": -0.54}, "mean_basin_volumes_Å3": {"Al": 4.5, "As": 20.6, "S": 27.4, "Cl": 33.1}}, "structure": {"cell": {"a": 6.28, "b": 9.796, "c": 11.435, "beta": 104.16}, "sites": [["Al", "2e", 0.0347, 0.25, 0.2229], ["As", "2e", 0.5306, 0.25, 0.5505], ["As", "4f", 0.4425, 0.5772, 0.1617], ["S", "2e", 0.3803, 0.25, 0.906], ["S", "2e", 0.8293, 0.25, 0.8339], ["S", "2e", 0.8862, 0.25, 0.6693], ["S", "4f", 0.4221, 0.0657, 0.6386], ["Cl", "2e", 0.3768, 0.25, 0.226], ["Cl", "2e", 0.9894, 0.25, 0.4019], ["Cl", "4f", 0.1082, 0.5692, 0.8728]], "relaxed_in": "r²SCAN+rVV10", "starting_structure": "a calculated one from the Materials Project"}, "ground_state": {"method": "r²SCAN+rVV10", "program": "our DFT code", "energy_above_hull_meV_per_atom": 0, "magnetic_order": "none"}, "run_times": {"this_property": ["Our DFT code, r²SCAN+rVV10 single point with Bader charges (26 atoms, 60 k-points): 30 s on 16 vCPUs (Intel Xeon)."]}}